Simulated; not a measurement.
{"what": "the O 1s XPS line, atom by atom", "series": ["the O 1s line in this stack, by the atom's bonds and depth, with typical atoms of the commonest and the most unlike bondings", "the O 1s line of O in each bonding at an interface, from that of the amorphous SiO₂ there, by the stack"], "stack": "amorphous SiO₂ on monolayer MoS₂", "model": "The clean cell has 183 atoms and is 12.7 × 11.0 Å in the plane. It repeats 6 Å of monolayer MoS₂ and 16 Å of amorphous SiO₂, with no vacuum. The periodic stack alternates unstrained monolayer MoS₂ with amorphous SiO₂, whose outermost O atoms are 14 Å apart, across van der Waals gaps. The oxide's faces have 2.9 hydroxyl groups per nm². The oxide was melted and quenched alone, between flat walls, on the learned potential NEP89, and then annealed on the learned potential PET-MAD, while a restraint kept the film from polarising along the normal. This one was chosen from 8 that r²SCAN+rVV10 relaxed, by their energies, gaps, built-in fields and odd coordinations. r²SCAN+rVV10 aged it by keeping whichever of 84 local disturbances lowered it, and relaxed its atoms and its period. It is one model of many possible local structures.", "method": "XPS binding energies by ΔSCF in VASP 6.6.1, with plane waves to 420 eV and PAW potentials, in the screened hybrid HSE06, the meta-GGA r²SCAN and the GGA PBEsol, each self-consistent. A binding energy is the total energy with one core electron taken from one atom, less the ground state's, with the atoms held. The valence electrons relax about the hole. The hole is spherical and has no spin, and the other core electrons are frozen, so there are no multiplets, spin–orbit splittings, satellites or widths. The structures were relaxed beforehand in our DFT code's HSE06 with D3(BJ). The runs have the one k-point (¼, ¼, ¼). The electron leaves the cell, and the hole's periodic images are removed by this study's own solution of Komsa and Pasquarello's model, with the layers' calculated optical permittivities. That leaves a lone hole at its nearest interface, with the thick layer on each side going on for ever, and with any layer of under 8.5 Å between them as it is. No layer has free carriers. That model has 1.6 Å of vacuum on each side of the monolayer, which best fitted the calculated potential about holes in such stacks. The PAW files are H, Mo_sv, O, S_GW and Si_GW. VASP's warning from BRMIX comes once, as a charged cell's run starts from neutral atoms' densities, and is harmless there. Where mixing didn't settle, a run went on by direct minimisation, and any error from FEXCP is that first try's.", "known_errors": "Against measurements, this study's HSE06 values (r²SCAN's at metals) were off on average by 0.32 eV (28.4%) in 55 shifts of atoms at interfaces or defects (with the right sign in 50 of the 51 of 0.3 eV or more), 0.33 eV (12.1%) in 16 shifts between layers (with the right sign in 16 of the 16 of 0.3 eV or more) and 0.42 eV (42% of a typical shift of 1 eV) in 38 lines counted from another element's or from a metal's Fermi level. Our marks are 25% with nine right signs in ten for each of the first two groups, and 0.5 eV for the third. By those, the first misses. Without GeO₂'s values, whose miss led us to change Ge's PAW file, the first group was 0.29 eV (26.6%) off, and the first misses. 49 more measured values have no calculated one. A measured peak's assignment to a bonding is itself often inferred, and some were measured on another shell, as Ga's and Ge's 3d. Of the shifts in the first two groups, O's 12 were 0.50 eV (32.1%) off. As a test of the frozen core, HSE06's shifts between gas molecules were set against all-electron ΔSCF in PySCF: O 1s was, on average over 15 shifts, 0.02 eV (1%) off. In r²SCAN, a cell of twice the area moved six shifts in three clean stacks by up to 0.04 eV (4% of a shift of 1 eV), and a 4 × 4 mesh of k-points by up to 0.01. A shift between two layers includes this model's interface dipole. Its error can only be judged from the band offsets, which have the functional's own error too. In our DFT code's HSE06 its barrier for holes from MoS₂ into amorphous SiO₂, as a mean over its interfaces, is 1.17 eV (30%) under one laboratory's measurement.", "conventions": "A shift is positive where the binding energy is higher, and counts from a layer's mean line in the clean stack: O 1s from that of the amorphous SiO₂. A mean line is that of the layer's regular inner atoms, with their mean initial state and the mean screening of up to three of them. A shift's initial-state part is that of the core's Kohn–Sham level in the ground state, and its final-state part is the rest, which comes from how the hole is screened. Each binding energy is calculated as a difference from the same line in a gas, and put on an absolute scale by the measured O 1s at 539.9 eV in H₂O (as given in Huang, J. Chem. Theory Comput., 20, 7990, 2024). A shift uses no measured value. The valence edge of monolayer MoS₂ is the lone sheet's, at the layer's middle in the clean stack, in each functional's own bands, and a crystal's includes spin–orbit coupling. Its distance from this cell's last filled level is our DFT code's, with r²SCAN's for PBEsol. A measurement from the Fermi level is higher by that level's height over the edge. An IAO charge is an atom's charge in our DFT code's intrinsic atomic orbitals, in HSE06, without the hole. Atoms keep their numbers in the clean stack. A depth counts from the plane that divides two layers, which an interface's own atoms can lie on either side of. Interface 1 is monolayer MoS₂ under amorphous SiO₂. Interface 2 is monolayer MoS₂ over amorphous SiO₂.", "mean_lines": [{"line": "O 1s", "layer": "amorphous SiO₂", "inner_atoms": 69, "of_which_a_hole_counts_in_the_mean": 3, "shift_eV": "the zero", "O 1s binding energy from the valence edge of monolayer MoS₂, eV": {"HSE06": 531.35, "r²SCAN": 531.7, "PBEsol": 531.82}, "standard_deviation_of_their_initial_state_shifts_in_PBEsol_eV": 0.13, "slope_of_the_layer's_initial_state_shifts_along_z_in_PBEsol_eV_per_nm": 0.07, "part of the line that is screening by the other layers, in the continuum model, eV": -0.06}], "atoms_with_a_hole": [{"atom": "O149", "place": "1.8 Å into the amorphous SiO₂ from interface 1", "bonds_angstrom": {"Si71": 1.629, "Si75": 1.642}, "bond_angles_degrees": [118], "iao_charge": -0.93, "O 1s shift, eV": {"HSE06": -0.31, "r²SCAN": -0.32, "PBEsol": -0.3}, "parts_of_PBEsol's_shift_eV": {"initial_state": -0.03, "final_state": -0.27}}, {"atom": "O172", "place": "6.4 Å into the amorphous SiO₂ from interface 1", "bonds_angstrom": {"Si49": 1.624, "Si57": 1.63}, "bond_angles_degrees": [124], "iao_charge": -0.93, "O 1s shift, eV": {"HSE06": -0.04, "r²SCAN": -0.05, "PBEsol": -0.06}, "parts_of_PBEsol's_shift_eV": {"initial_state": -0.08, "final_state": 0.02}}, {"atom": "O173", "place": "7.5 Å into the amorphous SiO₂ from interface 1", "bonds_angstrom": {"Si68": 1.622, "Si72": 1.626}, "bond_angles_degrees": [132], "iao_charge": -0.93, "O 1s shift, eV": {"HSE06": 0.14, "r²SCAN": 0.14, "PBEsol": 0.11}, "parts_of_PBEsol's_shift_eV": {"initial_state": 0.12, "final_state": -0.01}}, {"atom": "O146", "place": "7.9 Å into the amorphous SiO₂ from interface 2", "bonds_angstrom": {"Si54": 1.619, "Si73": 1.627}, "bond_angles_degrees": [133], "iao_charge": -0.92, "O 1s shift, eV": {"HSE06": -0.01, "r²SCAN": -0.01, "PBEsol": -0.02}, "parts_of_PBEsol's_shift_eV": {"initial_state": -0.01, "final_state": -0.01}}, {"atom": "O143", "place": "3.3 Å into the amorphous SiO₂ from interface 2", "bonds_angstrom": {"H183": 0.957, "Si85": 1.614}, "bond_angles_degrees": [120], "iao_charge": -0.86, "O 1s shift, eV": {"HSE06": 0.53, "r²SCAN": 0.53, "PBEsol": 0.51}, "parts_of_PBEsol's_shift_eV": {"initial_state": -0.09, "final_state": 0.6}}, {"atom": "O133", "place": "1.1 Å into the amorphous SiO₂ from interface 2", "bonds_angstrom": {"H182": 0.962, "Si70": 1.608}, "bond_angles_degrees": [118], "iao_charge": -0.86, "O 1s shift, eV": {"HSE06": -0.6, "r²SCAN": -0.61, "PBEsol": -0.6}, "parts_of_PBEsol's_shift_eV": {"initial_state": -0.4, "final_state": -0.2}}], "agreement_of_the_functionals_on_those_shifts": {"margin": 0.1, "all methods": {"on_each_atom's_sign": {"agree": 4, "disagree": 0, "too_close_to_tell": 2}, "on_each_pair's_order": {"agree": 14, "disagree": 0, "too_close_to_tell": 1}}, "r²SCAN against HSE06": {"on_each_atom's_sign": {"agree": 4, "disagree": 0, "too_close_to_tell": 2}, "on_each_pair's_order": {"agree": 14, "disagree": 0, "too_close_to_tell": 1}, "mean_difference": -0.005, "mean_absolute_difference_as_percent_of_the_mean_size": 1.8, "mean_absolute_difference_in_changes_between_atoms_as_percent_of_their_mean_size": 1.3}, "PBEsol against HSE06": {"on_each_atom's_sign": {"agree": 4, "disagree": 0, "too_close_to_tell": 2}, "on_each_pair's_order": {"agree": 14, "disagree": 0, "too_close_to_tell": 1}, "mean_difference": -0.0117, "mean_absolute_difference_as_percent_of_the_mean_size": 5.5, "mean_absolute_difference_in_changes_between_atoms_as_percent_of_their_mean_size": 3.8}}, "PBEsol's initial-state shifts of all the O atoms, with no hole": [{"layer": "amorphous SiO₂", "bonded_to": "one H and one Si", "atoms": 8, "mean_eV": -0.12, "range_eV": [-0.4, 0.46]}, {"layer": "amorphous SiO₂", "bonded_to": "two Si", "atoms": 78, "mean_eV": 0.0, "range_eV": [-0.29, 0.28]}], "median minutes for one hole on 32 CPUs, with each functional starting from the last one's orbitals": {"PBEsol": 2.8, "r²SCAN": 3.7, "HSE06": 12.2}, "run_times": ["single points of the ground state in VASP, in PBEsol, then r²SCAN, then HSE06 (183 atoms): 2,381 s on 32 vCPUs (AMD EPYC).", "single points with a core hole in VASP, in PBEsol, then r²SCAN, then HSE06, 6 runs (183 atoms): 875 to 1,547 s each on 32 vCPUs (AMD EPYC)."]}